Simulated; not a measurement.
{"formula": "Ca3Co(SeO3)4", "space_group": "I4_1/a", "property": "magnetic ground state among collinear orders", "method": {"name": "r²SCAN+U (U = 2.3 eV on Co)", "program": "dft", "known_error": "On oxides and halides with a U in our tests, it told rightly whether a magnet has a net moment or is an antiferromagnet in 158 of 184, missed measured ordered moments by 0.3 μB on average, and gave an order to 10 of 11 that really have none. Its competing phases and elements may have used one too. Put on one zero, their energies agreed within 0.13 meV per atom in nine of ten, but about one magnetic run in fifty ended in another state."}, "notes": ["The moments are spins alone, and a site's is that within a sphere whose radius is about 0.4 of its atom's shortest bond.", "A label such as O2 counts that element's sites, in the structure's order.", "In our tests on oxides, the gap in r²SCAN with a U missed measured ones by 0.5 eV on average, and was about as often too wide as too narrow."], "caution": "Some of these results are doubtful; see the notes after them.", "structure": {"origin_choice": 2, "cell": {"a": 7.589, "c": 22.575}, "sites": [["Ca", "4a", 0, 0.25, 0.125], ["Ca", "8e", 0, 0.25, 0.3009], ["Co", "4b", 0, 0.25, 0.625], ["Se", "16f", 0.1689, 0.0703, 0.4414], ["O", "16f", 0.0825, 0.446, 0.8752], ["O", "16f", 0.0991, 0.0599, 0.6746], ["O", "16f", 0.1283, 0.3948, 0.0306]], "relaxed_in": "r²SCAN+U (U = 2.3 eV on Co)", "starting_structure": "a calculated one from the Materials Project"}, "values": {"magnetic_order": "ferromagnetic", "kind_of_order_is_decided_in_this_method": false, "net_moment_μB_per_formula_unit": 3.0, "magnetisation_T": 0.11, "site_moments_μB": {"Co": 2.51, "O2": 0.04}}, "ground_state": {"method": "r²SCAN+U", "program": "dft", "energy_above_hull_meV_per_atom": 0}, "notes_on_the_results": {"notes": ["The lowest orders that were compared lie within 1 meV per magnetic atom of each other, so in this method the crystal would order only below about 10 K, if at all, unless other pairs of spins couple more strongly.", "The magnetic order is undecided, since the lowest states are too close to rank with confidence. One of them has opposed spins and no net moment, and the values are for another.", "This is the lowest state found from six collinear starts. The gap depends on the order: in r²SCAN+U and on the same k-points, another state, with opposed spins and no net moment, has a gap that is 0.06 eV wider.", "The electrons with a U may settle in several states, and this is the lowest that a search found in this cell."]}}